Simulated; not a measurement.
{"formula": "HfTiAl2", "space_group": "P4/mmm", "property": "optical response and colour of a metal", "method": {"name": "r²SCAN", "program": "dft", "known_error": "In our tests on 21 metals, its reflectance near 633 nm missed the measured one by 4 percentage points in the median, but by 19 to 28 in copper, TiN and AuAl₂, and in an earlier test by 38 in VN."}, "notes": ["The spectrum is that of independent particles, without local fields or spin–orbit coupling. The free electrons' damping isn't calculated, but taken as 0.1 eV. The transitions between bands are smeared by 0.1 eV, and their lifetimes, which would smooth peaks and dips, are left out.", "A reflectance is a flat surface's at normal incidence, and the colour is that of its mirror reflection in daylight. They and ε are means over polarisations. The film is free-standing and has that mean ε, and the sunlight is AM1.5G. The sphere is far smaller than the wavelength, and a value for a range is a mean over photon energy.", "The lowest plasmon is taken as the first energy at which ε₁ rises through zero with an ε₂ under 2, or under 5 if that zero is sharp. The strongest peak of energy loss can lie far higher. Over 8 eV ε₁ often grazes zero, so the plasmon can be many eV wide, and another zero could have counted. Its energy hasn't been tested against measurement."], "structure": {"cell": {"a": 2.914, "c": 8.174}, "sites": [["Hf", "1a", 0, 0, 0], ["Ti", "1b", 0, 0, 0.5], ["Al", "2h", 0.5, 0.5, 0.2608]], "relaxed_in": "r²SCAN", "starting_structure": "a calculated one from the Alexandria database"}, "values": {"unscreened_plasma_energy_of_free_electrons_eV": 5.13, "least_unscreened_plasma_energy_over_polarisations_eV": 4.72, "polarisation_of_plasmon_and_onset": "across c", "lowest_plasmon_eV": 17.06, "interband_onset_eV": null, "reflectance_percent": {"450 nm": 47, "550 nm": 48, "633 nm": 52, "650 nm": 52}, "permittivity_at_633_nm": {"ε1": -0.36, "ε2": 17}, "interband_ε2": {"0.5 eV": 39, "0.75 eV": 40, "1 eV": 23, "1.25 eV": 19, "1.5 eV": 17, "2 eV": 17, "3 eV": 14, "5 eV": 9.8}, "plasmonic_quality_−ε1/ε2_at_633_nm": 0.02, "colour_CIELAB": {"L*": 75, "a*": 1, "b*": 2, "C*": 3}, "sunlight_absorbed_by_an_opaque_piece_percent": 43, "daylight_through_a_10_nm_film_percent": 28, "width_of_hyperbolic_range_eV": 0.0, "absorption_of_a_small_sphere_in_water_um2_per_um3": {"400 to 700 nm": 16, "700 to 1350 nm": 6.8}, "mean_interband_ε2_from_800_to_2500_nm": 27}, "ground_state": {"method": "r²SCAN", "program": "dft", "energy_above_hull_meV_per_atom": 69, "magnetic_order": "none"}, "notes_on_the_results": {"notes": ["The free electrons' plasma energy is 5.13 eV (5.3 across c and 4.7 along c). The plasmon is given for light polarised across c, where the crystal conducts best. That polarisation's ε₁ first rises through zero at 1.78 eV, but with an ε₂ of 19 that is too damped to count as a plasmon. The lowest zero that is sharp, or has little loss, is the plasmon at 17.06 eV.", "Up to 8 eV, the mean ε₂ of the transitions between bands has a local peak of 12 at 5.3 eV. For light polarised across c, the ε₂ of the transitions between bands is already over 1 at 0.3 eV, the lowest energy that is looked at, so no onset is given. A clear window, in which it stays under 1 just above the plasmon, is looked for only where the plasmon lies under 5 eV.", "The absorption of a small sphere of it in water has no strong, clear peak between 0.5 and 5 eV, but rises to 43 μm² per μm³ by 5 eV. The sphere's plasmon needs ε₁ near −3.5 and a small ε₂.", "From 5.92 eV to 6.66 eV, ε₁ is negative for one polarisation and positive for another, and that is the widest of several such stretches. But to count as hyperbolic it has to be larger in size than ε₂ in both, and no such range is 0.05 eV wide. Within that stretch it comes nearest at 6.40 eV, where ε is −3.7 + 9.7i across c and 1.4 + 8.4i along c."]}, "run_times": {"this_property": ["r²SCAN single point with independent-particle optics (4 atoms, 864 k-points, 432-point k-mesh for the optics, 56 bands, k·p interpolation between the k-points): 53 s on 4 vCPUs (Intel Xeon)."]}}